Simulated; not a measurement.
{"formula": "Lu5Ge3", "space_group": "P6_3/mcm", "property": "relaxed structure and ground state", "method": {"name": "r²SCAN+rVV10", "program": "dft", "in_general": "The crystal is relaxed with density functional theory in a plane-wave PAW code, using r²SCAN+rVV10, with spin. That is r²SCAN, a meta-GGA functional, with the nonlocal rVV10 term for dispersion forces. DFT starts from a learned potential's guess (PET-MAD or PET-OMat) where that lies near the starting structure, and from the starting structure too where the guess goes far. A few collinear magnetic orders are tried wherever a moment survives, and the relaxation keeps the starting symmetry unless such an order lowers it. All this is at 0 K, for perfectly ordered crystals, without zero-point energy, spin–orbit coupling or a Hubbard U."}, "values": {"volume_Å3_per_atom": 22.47, "density_g_per_cm3": 10.09, "formation_energy_eV_per_atom": -0.897, "cohesive_energy_eV_per_atom": 5.29, "band_gap_eV": 0.0, "magnetic_order": "none"}, "structure": {"cell": {"a": 8.215, "c": 6.151}, "sites": [["Lu", "4d", "1/3", "2/3", 0], ["Lu", "6g", 0.241, 0, 0.25], ["Ge", "6g", 0.6063, 0, 0.25]], "relaxed_in": "r²SCAN+rVV10", "starting_structure": "a calculated one from the Materials Project", "before_relaxation": {"space_group": "P6_3/mcm", "cell": {"a": 8.233, "c": 6.204}, "sites": [["Lu", "4d", "1/3", "2/3", 0], ["Lu", "6g", 0.2412, 0, 0.25], ["Ge", "6g", 0.6064, 0, 0.25]]}}, "notes_on_the_results": {"notes": ["Relaxed Lu₅Ge₃: space group P6_3/mcm, 16 atoms in the primitive cell, 22.47 Å³ per atom, 10.09 g/cm³", "Neighbours: Lu1 has 6 Ge at 2.96 Å and 8 Lu (2 at 3.08 and 6 at 3.54 Å). Lu2 has 5 Ge (2 at 2.82, 1 at 3.00 and 2 at 3.32 Å) and 10 Lu (2 at 3.43, 4 at 3.54 and 4 at 3.66 Å). Ge has 9 Lu at 2.82 to 3.32 Å. The shortest Ge–Ge distance is 3.54 Å.", "Formation energy: −0.897 eV per atom, from hcp Lu (space group P6_3/mmc, ferromagnetic in r²SCAN+rVV10, unlike the real metal; the moments lower it by about 25 meV per atom) and Ge (space group Fd-3m).", "Magnetism: no moments. No lower state came from starting with parallel or opposed spins.", "Band gap (r²SCAN+rVV10): none, so it is a metal. The density of states at the Fermi level, averaged over about 0.1 eV, is 0.43 per eV per atom."]}, "run_times": {"this_calculation": ["r²SCAN+rVV10 single point, 2 runs (16 atoms): 15 s (150 k-points, light settings) and 25 s (36 k-points, spin-polarised) on 4 vCPUs (AMD EPYC).", "r²SCAN+rVV10 single point, 9 runs: from 11 s (16 atoms, 150 k-points, spin-polarised, light settings) to 50 s (32 atoms, 75 k-points, spin-polarised, light settings) on 16 vCPUs, summing to 3.5 min.", "r²SCAN+rVV10 relaxation (16 atoms, 150 k-points, 5 steps): 10 s on 16 vCPUs (AMD EPYC).", "r²SCAN+rVV10 single point with band energies (16 atoms, 175 k-points, bands at 78 k-points): 46 s on 16 vCPUs (Intel Xeon).", "Together these used 73 vCPU-minutes."]}}